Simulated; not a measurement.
{"material": "amorphous P₀.₆Mg₀.₄O₁.₉ on 4H-SiC", "family": "amorphous insulators on GaN and silicon carbide", "design": {"channel": "4H-SiC", "host": "P", "guest": "Mg", "share": 0.4, "nitrogen": 0}, "what": "one cell of amorphous P₀.₆Mg₀.₄O₁.₉", "formula": "Mg16O76P24", "method": "Quenched from the melt with the learned potential PET-MAD, which also gave the vibrations, and relaxed with its cell in r²SCAN (our DFT code). The gap with vibrations is from one snapshot, so its difference from the gap at rest is noisy. A gap is at Γ. It passes over one filled level for every 20 anions, and up to as many empty ones that are spread over fewer than ten atoms. The optical permittivity is from r²SCAN in VASP.", "check_against_measurements": {"summary": "Barriers for holes were compared with 18 photoemission values from three groups, mostly of simple oxides on GaN. A change of insulator within one group's values was 0.63 eV off, against 1.03 eV for predicting no change, but among the metal oxides alone it was hardly better than predicting no change. Barriers for electrons failed the same check (1.6 eV off, no better than no change), and oxynitrides, the interface's own dipole and the other properties are unchecked.", "properties": {"barrier for holes": {"bar": "missed, with an error in a change of 0.63 eV, where 0.5 was allowed and predicting no change gives 1.03", "least_change_taken_as_resolved": "0.65 eV"}}, "failed": {"barrier for electrons": "an error in a change of 1.63 eV, against a bar of 0.50 and 1.60 for predicting no change"}}, "known_limit": "Against 12 measured cases on GaN and SiC, ten of this method's conduction edges were within about 0.8 eV, as often high as low. MgO's was about 3 eV too low, and that of an oxide of Al and Ti 1.5 eV too high. So a change in the barrier for electrons between insulators was no better than predicting none.", "caveats": ["By our own rule, a cell is partly crystallised if its cations' strongest Bragg peak is over half a perfect crystal's. Glassy ones have 0.15 to 0.4 of it, and some lie between.", "The hybrid's gaps of these glasses can miss those of real films by about 2 eV either way. Silica's is 9.9 eV against a measured 8.9 (Afanas'ev and Stesmans, 2000), and MgO's barriers on GaN are 2.3 eV for holes and 0.1 for electrons, against a measured 1.2 and 2.8 (Supardan and colleagues, 2019)."], "quench_ps": 15.0, "partly_crystallised": false, "density_g_cm3": 2.327, "optical_permittivity_zz": 2.152, "gap_ev": {"r2scan": 5.341, "hse06": 6.448, "dielectric_dependent_pbe0": 9.413, "dielectric_dependent_pbe0_with_vibrations": 9.13}, "cations": {"Mg": {"anions_around": 4.75, "median_bond_angstrom": 2.028}, "P": {"anions_around": 4.0, "median_bond_angstrom": 1.536}}, "largest_force_left_ev_angstrom": 0.038, "structure_from_learned_potential": {"lattice_angstrom": [[11.938, 0.0, 0.0], [0.0, 11.938, 0.0], [0.0, 0.0, 11.938]], "sites_fractional": [["O", 0.2784, 0.8965, 0.5199], ["O", 0.4116, 0.1558, 0.734], ["O", 0.8092, 0.6589, 0.3977], ["O", 0.5904, 0.0501, 0.7268], ["P", 0.1875, 0.8857, 0.4249], ["P", 0.9162, 0.1824, 0.1072], ["Mg", 0.6662, 0.56, 0.1812], ["P", 0.8633, 0.4414, 0.0858], ["O", 0.1095, 0.1992, 0.4067], ["O", 0.323, 0.4203, 0.1219], ["O", 0.5193, 0.4918, 0.1336], ["P", 0.6362, 0.3403, 0.8479], ["O", 0.0872, 0.9407, 0.4922], ["O", 0.1662, 0.1635, 0.8642], ["Mg", 0.1557, 0.1187, 0.2566], ["P", 0.7161, 0.3514, 0.3395], ["Mg", 0.3184, 0.3497, 0.3819], ["O", 0.0893, 0.3615, 0.533], ["O", 0.6971, 0.4771, 0.3281], ["Mg", 0.9367, 0.1964, 0.3755], ["O", 0.6496, 0.3053, 0.4529], ["Mg", 0.2918, 0.2599, 0.6919], ["O", 0.2088, 0.0593, 0.114], ["P", 0.4699, 0.9205, 0.9506], ["O", 0.4066, 0.5894, 0.7998], ["O", 0.4484, 0.8556, 0.8464], ["P", 0.1535, 0.242, 0.5194], ["O", 0.9094, 0.3176, 0.0853], ["O", 0.1638, 0.7666, 0.3927], ["O", 0.7549, 0.915, 0.7596], ["O", 0.6014, 0.2612, 0.7417], ["O", 0.9116, 0.5026, 0.6654], ["O", 0.2068, 0.7879, 0.8156], ["Mg", 0.8707, 0.5185, 0.3517], ["O", 0.2165, 0.9642, 0.3299], ["O", 0.0143, 0.3126, 0.8742], ["O", 0.6011, 0.2811, 0.9521], ["O", 0.7671, 0.1028, 0.659], ["O", 0.3515, 0.6106, 0.2123], ["P", 0.2453, 0.9545, 0.0568], ["P", 0.5803, 0.1941, 0.4458], ["P", 0.7208, 0.034, 0.7658], ["O", 0.4871, 0.9171, 0.4976], ["P", 0.2716, 0.4338, 0.001], ["O", 0.7341, 0.4405, 0.0811], ["O", 0.3555, 0.9814, 0.9871], ["O", 0.7542, 0.3712, 0.8288], ["O", 0.5606, 0.4494, 0.8313], ["P", 0.4169, 0.1687, 0.2541], ["O", 0.5388, 0.8552, 0.2466], ["P", 0.398, 0.8291, 0.5092], ["Mg", 0.5979, 0.9377, 0.3787], ["P", 0.6031, 0.8281, 0.1382], ["O", 0.3768, 0.4199, 0.9223], ["O", 0.2784, 0.2769, 0.5166], ["O", 0.9131, 0.9768, 0.5852], ["O", 0.9744, 0.1254, 0.0124], ["O", 0.5324, 0.1809, 0.5679], ["P", 0.9589, 0.945, 0.464], ["Mg", 0.2759, 0.6466, 0.3575], ["O", 0.9139, 0.1872, 0.5416], ["P", 0.1365, 0.286, 0.8679], ["O", 0.4751, 0.2222, 0.1579], ["P", 0.0075, 0.5815, 0.6905], ["O", 0.5538, 0.0125, 0.9508], ["O", 0.6671, 0.2836, 0.2475], ["O", 0.2717, 0.8553, 0.1292], ["O", 0.7449, 0.0956, 0.8709], ["P", 0.8978, 0.1073, 0.6343], ["O", 0.1425, 0.1737, 0.6222], ["O", 0.6884, 0.9161, 0.1104], ["O", 0.9909, 0.7055, 0.6823], ["P", 0.1073, 0.828, 0.8815], ["Mg", 0.9109, 0.4246, 0.8195], ["O", 0.8401, 0.3351, 0.3654], ["O", 0.6431, 0.0947, 0.4088], ["Mg", 0.6967, 0.0548, 0.0247], ["O", 0.3997, 0.7533, 0.6086], ["O", 0.0167, 0.5191, 0.4148], ["O", 0.4208, 0.4396, 0.3071], ["O", 0.0192, 0.8979, 0.8175], ["P", 0.7985, 0.7659, 0.4616], ["Mg", 0.0568, 0.5861, 0.9583], ["P", 0.1085, 0.4859, 0.4909], ["Mg", 0.5951, 0.3291, 0.108], ["Mg", 0.3583, 0.7441, 0.7679], ["Mg", 0.0376, 0.0624, 0.8771], ["O", 0.1522, 0.9315, 0.9639], ["O", 0.7964, 0.144, 0.1205], ["O", 0.6471, 0.7104, 0.1377], ["O", 0.1118, 0.5565, 0.601], ["Mg", 0.3734, 0.8865, 0.2568], ["O", 0.3842, 0.768, 0.395], ["O", 0.1993, 0.3546, 0.7827], ["P", 0.5293, 0.1617, 0.6991], ["O", 0.915, 0.497, 0.9817], ["O", 0.9306, 0.0277, 0.3772], ["O", 0.7255, 0.8519, 0.4063], ["O", 0.0513, 0.5448, 0.8044], ["O", 0.9556, 0.111, 0.7425], ["Mg", 0.8874, 0.8282, 0.7035], ["O", 0.0543, 0.7445, 0.9593], ["O", 0.4018, 0.3926, 0.7095], ["O", 0.9889, 0.1765, 0.2153], ["O", 0.1962, 0.3289, 0.9907], ["P", 0.4289, 0.4676, 0.8049], ["O", 0.2234, 0.4962, 0.4318], ["O", 0.7898, 0.7608, 0.5863], ["P", 0.4078, 0.4988, 0.1964], ["O", 0.5013, 0.832, 0.0461], ["O", 0.2987, 0.2152, 0.276], ["O", 0.2109, 0.5411, 0.9897], ["O", 0.4731, 0.2202, 0.3762], ["O", 0.9284, 0.8233, 0.4426], ["O", 0.8983, 0.5047, 0.1899], ["O", 0.4295, 0.0446, 0.2664]]}, "structure_after_r2scan": {"lattice_angstrom": [[11.984, 0.194, -0.357], [0.194, 11.74, -0.382], [-0.357, -0.382, 11.937]], "sites_fractional": [["O", 0.2832, 0.918, 0.4724], ["O", 0.4143, 0.1551, 0.7349], ["O", 0.7926, 0.664, 0.3369], ["O", 0.5964, 0.0547, 0.7098], ["P", 0.177, 0.8849, 0.3923], ["P", 0.9146, 0.177, 0.101], ["Mg", 0.6775, 0.5766, 0.2241], ["P", 0.8749, 0.4387, 0.1124], ["O", 0.1149, 0.1841, 0.4001], ["O", 0.3412, 0.4269, 0.1259], ["O", 0.5343, 0.477, 0.1956], ["P", 0.6313, 0.3525, 0.8729], ["O", 0.0808, 0.925, 0.4758], ["O", 0.1729, 0.1583, 0.8643], ["Mg", 0.1576, 0.1199, 0.2446], ["P", 0.7296, 0.352, 0.3723], ["Mg", 0.3263, 0.3656, 0.3946], ["O", 0.0846, 0.3563, 0.5175], ["O", 0.7052, 0.4788, 0.3673], ["Mg", 0.9435, 0.193, 0.3728], ["O", 0.6673, 0.3101, 0.4826], ["Mg", 0.2887, 0.2581, 0.6949], ["O", 0.2193, 0.065, 0.1037], ["P", 0.4709, 0.9192, 0.9297], ["O", 0.3991, 0.599, 0.792], ["O", 0.4327, 0.8621, 0.8199], ["P", 0.1606, 0.2382, 0.5117], ["O", 0.9019, 0.3098, 0.0731], ["O", 0.1728, 0.7577, 0.3715], ["O", 0.7549, 0.91, 0.7301], ["O", 0.6008, 0.2629, 0.7675], ["O", 0.9087, 0.4684, 0.6822], ["O", 0.1936, 0.7695, 0.7985], ["Mg", 0.8799, 0.5167, 0.3693], ["O", 0.1683, 0.9584, 0.2959], ["O", 0.0202, 0.3082, 0.8882], ["O", 0.599, 0.3001, 0.9757], ["O", 0.7729, 0.1056, 0.6543], ["O", 0.3875, 0.6335, 0.1664], ["P", 0.2543, 0.9582, 0.0404], ["P", 0.5826, 0.2111, 0.4637], ["P", 0.7261, 0.0328, 0.7501], ["O", 0.4911, 0.9065, 0.5018], ["P", 0.273, 0.4436, 0.0108], ["O", 0.748, 0.4504, 0.1252], ["O", 0.3663, 0.9851, 0.9839], ["O", 0.7474, 0.384, 0.8593], ["O", 0.5519, 0.4609, 0.8487], ["P", 0.4228, 0.178, 0.266], ["O", 0.53, 0.8616, 0.2155], ["P", 0.3927, 0.8328, 0.485], ["Mg", 0.5684, 0.9527, 0.3636], ["P", 0.6038, 0.8216, 0.1178], ["O", 0.3688, 0.4471, 0.9275], ["O", 0.2814, 0.2787, 0.5143], ["O", 0.9097, 0.9687, 0.5664], ["O", 0.9715, 0.1118, 0.008], ["O", 0.5277, 0.2093, 0.5802], ["P", 0.9526, 0.9404, 0.4434], ["Mg", 0.2876, 0.6379, 0.4128], ["O", 0.9153, 0.1812, 0.5372], ["P", 0.1414, 0.2832, 0.8729], ["O", 0.4841, 0.2179, 0.172], ["P", 0.9936, 0.5583, 0.7142], ["O", 0.5584, 0.0064, 0.9324], ["O", 0.6829, 0.2762, 0.2775], ["O", 0.274, 0.8507, 0.0998], ["O", 0.752, 0.0867, 0.864], ["P", 0.9009, 0.1028, 0.6255], ["O", 0.1537, 0.1745, 0.614], ["O", 0.692, 0.9041, 0.0981], ["O", 0.9647, 0.6795, 0.6921], ["P", 0.1041, 0.8248, 0.8681], ["Mg", 0.9052, 0.4193, 0.8487], ["O", 0.8554, 0.3388, 0.3938], ["O", 0.6319, 0.0995, 0.4283], ["Mg", 0.7052, 0.0382, 0.0117], ["O", 0.3625, 0.7494, 0.5715], ["O", 0.0153, 0.5465, 0.4554], ["O", 0.3708, 0.5037, 0.3228], ["O", 0.0125, 0.892, 0.803], ["P", 0.7875, 0.7693, 0.419], ["Mg", 0.046, 0.6016, 0.987], ["P", 0.107, 0.4879, 0.5201], ["Mg", 0.6083, 0.3236, 0.1387], ["Mg", 0.3419, 0.7458, 0.7417], ["Mg", 0.0427, 0.0615, 0.8719], ["O", 0.1631, 0.9379, 0.9384], ["O", 0.7962, 0.14, 0.1126], ["O", 0.6409, 0.6993, 0.1268], ["O", 0.1095, 0.5308, 0.6464], ["Mg", 0.3822, 0.7935, 0.2077], ["O", 0.3925, 0.76, 0.372], ["O", 0.193, 0.3518, 0.7886], ["P", 0.5292, 0.1697, 0.7042], ["O", 0.9147, 0.5045, 0.0154], ["O", 0.9218, 0.0264, 0.3626], ["O", 0.706, 0.8595, 0.3812], ["O", 0.0291, 0.5414, 0.8362], ["O", 0.9678, 0.1052, 0.732], ["Mg", 0.8819, 0.8174, 0.6771], ["O", 0.0599, 0.7576, 0.9574], ["O", 0.395, 0.3898, 0.7194], ["O", 0.9896, 0.1782, 0.2112], ["O", 0.2122, 0.3299, 0.9937], ["P", 0.4214, 0.4772, 0.8115], ["O", 0.2226, 0.5028, 0.4751], ["O", 0.7936, 0.7464, 0.5408], ["P", 0.4135, 0.5173, 0.2047], ["O", 0.5103, 0.8208, 0.0109], ["O", 0.3044, 0.2307, 0.2774], ["O", 0.199, 0.5463, 0.0179], ["O", 0.4819, 0.2565, 0.387], ["O", 0.9151, 0.8201, 0.4049], ["O", 0.9375, 0.4738, 0.2216], ["O", 0.4361, 0.057, 0.2966]]}, "run_times": ["r²SCAN and HSE06 on the channel's crystal in our DFT code (8 atoms): 8 s on 16 vCPUs (Intel Xeon).", "melt, quench and vibrations of the glass with PET-MAD, 6 runs (116 atoms): 1,755 to 2,218 s each on 4 vCPUs (AMD EPYC).", "r²SCAN relaxation of the glass in our DFT code, 6 runs (116 atoms): 198 to 965 s each on 16 vCPUs (AMD EPYC, Intel Xeon).", "levels of the glass in our DFT code, once with HSE06 and twice with dielectric-dependent PBE0, 6 runs (116 atoms): 274 to 875 s each on 16 vCPUs (AMD EPYC, Intel Xeon).", "melt and quench of the insulator on the channel with PET-MAD, 10 runs (287 atoms): 833 to 3,033 s each on 16 vCPUs (AMD EPYC, Intel Xeon).", "r²SCAN relaxation of the stack in our DFT code, 10 runs (383 atoms): 229 to 535 s each on 16 vCPUs (AMD EPYC, Intel Xeon)."]}